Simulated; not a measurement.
{"formula": "CrWO4", "space_group": "P2_1/c", "property": "band gap and magnetic moments under pressure", "method": {"name": "r²SCAN+U (U = 1 eV on Cr and 3 eV on W), from cells of slightly less and more volume with the shape and atoms relaxed, at 0 K", "program": "dft", "known_error": "In our tests of r²SCAN on nine mostly stiff crystals without moments, the gap's dE/d ln V was on average 1.0 eV from the measured one and its dE/dP 7 meV per GPa, though a soft crystal's error per GPa can be many times that, and those tests say nothing of a magnet's slopes."}, "notes": ["The slopes leave out spin–orbit coupling, which can change them.", "The remaining notes are on the crystal's structure and ground state.", "The gap in r²SCAN+U may be too narrow, but a U on Mo or W can also open a gap in a crystal that is really a metal.", "The magnetic orders were compared without spin–orbit coupling, which is strong on W, and can change which is lowest.", "r²SCAN+U can choose the wrong magnetic order, or give one to a crystal that really has none."], "caution": "Some of these results are doubtful; see the notes after them.", "values": {"gap_slope_with_pressure_meV_per_GPa": -3.3, "gap_slope_with_log_volume_eV": 0.78, "least_direct_gap_slope_with_log_volume_eV": null, "log_moment_slope_with_log_volume": 0.25, "hydrostatic_bulk_modulus_GPa": 238}, "structure": {"cell": {"a": 5.51, "b": 4.559, "c": 5.533, "beta": 112.28}, "sites": [["Cr", "2a", 0, 0, 0], ["W", "2d", 0.5, 0, 0.5], ["O", "4e", 0.1564, 0.1909, 0.3491], ["O", "4e", 0.3494, 0.6994, 0.6507]], "relaxed_in": "r²SCAN+U (U = 1 eV on Cr and 3 eV on W)", "starting_structure": "a calculated one from the Alexandria database"}, "ground_state": {"method": "r²SCAN+U", "program": "dft", "energy_above_hull_meV_per_atom": 34, "band_gap_eV": 0.29, "band_gap_with_spin_orbit_eV": 0.34, "magnetic_order": "ferromagnetic"}, "notes_on_the_results": {"notes": ["With 1% less and more volume (steps of 0.01 in ln V), and the shape and atoms relaxed, in the same magnetic order, the pressure changes by +2.43 and −2.32 GPa, which is a bulk modulus of 238 GPa. Each 1% of volume changes a by 0.35%, b by 0.39% and c by 0.32%, and the angles too.", "The r²SCAN+U gap changes by −8 meV when squeezed and by +8 meV when stretched, so dE/d ln V is 0.78 eV and dE/dP is −3.3 meV per GPa.", "The least direct gap changes by −20 meV when squeezed and by +7 meV when stretched. Those make no single slope. The squeezed side alone gives a dE/d ln V of 1.97 eV and the stretched side 0.72, and neither counts as a result.", "The integral of the spin density's size, which is 0.70 μB per atom, changes by −0.24% when squeezed and by +0.25% when stretched, so d ln m/d ln V is 0.25. The net moment doesn't change.", "A slope of under 1 eV in the volume is within the method's error, so even its sign is unsure.", "The remaining notes are on the crystal's structure and ground state.", "The crystal lies 34 meV per atom above another structure of this formula, one from the Materials Project in space group Cmmm."]}, "run_times": {"this_property": ["r²SCAN+U relaxation in a fixed cell, 7 runs (12 atoms, 288 k-points, spin-polarised): from 13 s (1 step) to 55 s (4 steps) on 16 vCPUs, summing to 3.0 min.", "r²SCAN+U single point with band energies, 3 runs (12 atoms, 288 k-points, spin-polarised): from 18 s (bands at 282 k-points) to 22 s (bands at 285 k-points) on 16 vCPUs (AMD EPYC), summing to 59 s.", "Together these used 63 vCPU-minutes."]}}